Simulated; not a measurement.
{"formula": "V2O3", "space_group": "R-3c", "property": "relaxed structure and ground state", "method": {"name": "vdW-DF-cx", "program": "VASP 6.6.1", "in_general": "The crystal is relaxed with density functional theory in VASP, a plane-wave PAW code, using vdW-DF-cx, a nonlocal van der Waals functional, with spin. DFT starts from a learned potential's guess (PET-MAD or PET-OMat) where that lies near the starting structure, and from the starting structure too where the guess goes far. A few collinear magnetic orders are tried wherever a moment survives, and the relaxation keeps the starting symmetry unless such an order lowers it. All this is at 0 K, for perfectly ordered crystals, without zero-point energy, spin–orbit coupling or a Hubbard U. VASP gives the energies, forces and stresses, and our own optimiser moves the atoms and the cell, with the stress corrected for the finite cutoff.", "caveats": ["This functional's exchange is a GGA's, which makes a magnetic insulator's gap far too narrow, or closes it. In our test rev-vdW-DF2 gave NiCl₂ 1.0 eV, where HSE06 gave 4.2.", "The ground state's runs didn't search the filling of the open d or f shell, so a state of lower energy, perhaps with a gap, may have been missed."]}, "notes": ["This functional's exchange is a GGA's, which makes a magnetic insulator's gap far too narrow, or closes it. In our test rev-vdW-DF2 gave NiCl₂ 1.0 eV, where HSE06 gave 4.2."], "caution": "Some of these results are doubtful; see the notes after them.", "structure": {"cell": {"a": 4.793, "c": 14.242}, "sites": [["V", "12c", 0, 0, 0.1601], ["O", "18e", 0.3258, 0, 0.25]], "relaxed_in": "vdW-DF-cx", "starting_structure": "a measured one from the Crystallography Open Database", "before_relaxation": {"space_group": "R-3c", "cell": {"a": 4.942, "c": 14.016}, "sites": [["V", "12c", 0, 0, 0.1533], ["O", "18e", 0.3198, 0, 0.25]]}}, "values": {"volume_Å3_per_atom": 9.45, "density_g_per_cm3": 5.27, "formation_energy_eV_per_atom": -2.416, "band_gap_eV": 0.0, "magnetic_order": "ferromagnetic", "net_spin_moment_μB_per_formula_unit": 2.21, "largest_atomic_spin_moment_μB": 0.82}, "measured": ["Measured at an unlisted temperature: a = 4.942 Å and c = 14.016 Å (Rozier et al., Zeitschrift für anorganische und allgemeine Chemie 628, 1236, 2002; COD 1532124). The relaxed volume is 4.4% smaller. In the measured cell, the relaxed fractional coordinates put every atom within 0.10 Å of its measured place."], "notes_on_the_results": {"notes": ["Relaxed V₂O₃: space group R-3c, 10 atoms in the primitive cell, 9.45 Å³ per atom, 5.27 g/cm³", "Neighbours: V has 6 O (3 at 1.95 and 3 at 2.02 Å) [VO₆ octahedron, angles 84 to 93°]. O has 4 V (2 at 1.95 and 2 at 2.02 Å). The shortest V–V distance is 2.56 Å.", "Formation energy: −2.416 eV per atom, from bcc V (space group Im-3m) and O₂ molecules.", "Magnetism: undecided, since the lowest states are too close to rank with confidence. One has opposed spins and no net moment, and the results here are for another, which is ferromagnetic, with a net moment of 2.21 μB per formula unit (μ₀M = 0.546 T). The moments within atomic spheres, whose radii are about 0.4 of each atom's shortest bond and so grow with it, are V 0.82 μB.", "This is the lowest state found from 12 collinear starts. On the structure relaxed from parallel spins, rougher runs with fewer k-points give the states these energies in meV per V, by the share of V–V pairs that are opposed: parallel, 0; all at 2.56 Å, 2/3 at 2.77 Å and 1/3 at 3.65 Å, +9.9; all at 2.56 Å, 1/3 at 2.77 Å and 2/3 at 3.65 Å, +11.8; half at 2.56 Å, all at 2.77 Å and half at 3.65 Å, +17.5. With each relaxed and with the full k-points, the best other state lies 2.7 meV per V higher. The list leaves out further states, from +17.9 up.", "Band gap (vdW-DF-cx): none, so it is a metal. Its electrons could fill whole bands, but these overlap the next by at least 1.24 eV. The density of states at the Fermi level, averaged over about 0.1 eV, is 0.18 per eV per atom. Its spin polarisation is 13%, in favour of the majority spin."]}, "run_times": {"this_calculation": ["VASP, vdW-DF-cx single point, 10 runs (10 atoms): from 31 s (196 k-points, light settings) to 4.1 min (675 k-points, spin-polarised) on 16 vCPUs, summing to 15 min.", "VASP, vdW-DF-cx single point, 10 runs (spin-polarised): from 79 s (20 atoms, 98 k-points, light settings) to 11 min (40 atoms, 64 k-points, light settings) on 32 vCPUs, summing to 52 min.", "The learned potential PET-OMat, finite-difference Hessian to precondition DFT's relaxation, 5 runs: from 10 s (10 atoms) to 12 s (20 atoms) on 4 vCPUs (AMD EPYC), summing to 54 s.", "VASP, vdW-DF-cx relaxation, 2 runs (10 atoms, spin-polarised): 4.6 min (245 k-points, 3 steps) and 9.9 min (6×6×6 k-mesh, 8 steps) on 16 vCPUs.", "VASP, vdW-DF-cx relaxation, 3 runs (20 atoms, spin-polarised): from 13 min (128 k-points, 5 steps) to 16 min (96 k-points, 6 steps) on 32 vCPUs, summing to 45 min.", "VASP, vdW-DF-cx single point with band energies (10 atoms, 784 k-points, bands at 162 k-points, spin-polarised): 5.5 min on 16 vCPUs (AMD EPYC).", "Together these used 61 vCPU-hours."]}}